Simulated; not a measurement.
{"formula": "PtAs2", "space_group": "Pa-3", "property": "relaxed structure and ground state", "method": {"name": "SCAN", "program": "VASP 6.6.1", "in_general": "The crystal is relaxed with density functional theory in VASP, a plane-wave PAW code, using SCAN, a meta-GGA functional, with spin. DFT starts from a learned potential's guess (PET-MAD or PET-OMat) where that lies near the starting structure, and from the starting structure too where the guess goes far. A few collinear magnetic orders are tried wherever a moment survives, and the relaxation keeps the starting symmetry unless such an order lowers it. All this is at 0 K, for perfectly ordered crystals, without zero-point energy, spin–orbit coupling, a Hubbard U or long-range dispersion forces. VASP gives the energies, forces and stresses, and our own optimiser moves the atoms and the cell, with the stress corrected for the finite cutoff."}, "values": {"volume_Å3_per_atom": 17.73, "density_g_per_cm3": 10.77, "formation_energy_eV_per_atom": -0.699, "band_gap_eV": 0.4, "least_direct_gap_eV": 1.19, "magnetic_order": "none"}, "structure": {"cell": {"a": 5.97}, "sites": [["Pt", "4a", 0, 0, 0], ["As", "8c", 0.3834, 0.3834, 0.3834]], "relaxed_in": "SCAN", "starting_structure": "a measured one from the Crystallography Open Database", "before_relaxation": {"space_group": "Pa-3", "cell": {"a": 5.967}, "sites": [["Pt", "4a", 0, 0, 0], ["As", "8c", 0.383, 0.383, 0.383]]}}, "measured": ["Measured at an unlisted temperature: a = 5.967 Å (Stassen and Heyding, Canadian Journal of Chemistry, 1968; COD 9012408). The relaxed volume is 0.1% larger. In the measured cell, the relaxed fractional coordinates put every atom within 0.01 Å of its measured place."], "notes_on_the_results": {"notes": ["Relaxed PtAs₂: space group Pa-3, 12 atoms in the primitive cell, 17.73 Å³ per atom, 10.77 g/cm³", "Neighbours: Pt has 6 As at 2.49 Å [PtAs₆ octahedron, angles 86 to 94°]. As has 1 As at 2.41 Å and 3 Pt at 2.49 Å.", "Formation energy: −0.699 eV per atom, from fcc Pt (space group Fm-3m, ferromagnetic in SCAN, unlike the real metal) and grey As (space group R-3m).", "Magnetism: no moments survive from a start with parallel spins.", "Band gap (SCAN): 0.40 eV, indirect, from a point near k = (0.37, 0, 0.36) to R. The least direct gap is 1.19 eV, at R. Here k is in the reciprocal axes of the conventional cell."]}, "run_times": {"this_calculation": ["VASP, SCAN single point, 3 runs (12 atoms): from 3.7 min (5×5×5 k-mesh) to 6.3 min (128 k-points) on 4 vCPUs (AMD EPYC), summing to 14 min.", "The learned potential PET-OMat, finite-difference Hessian to precondition DFT's relaxation (12 atoms): 8 s on 4 vCPUs (AMD EPYC).", "VASP, SCAN relaxation (12 atoms, 54 k-points, 4 steps): 6.9 min on 16 vCPUs (AMD EPYC).", "VASP, SCAN single point with band energies (12 atoms, 108 k-points, bands at 202 k-points): 10 min on 16 vCPUs (AMD EPYC).", "Together these used 5.5 vCPU-hours."]}}